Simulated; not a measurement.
{"formula": "Zn2VO(PO4)2", "space_group": "I4cm", "property": "spontaneous polarisation and its reversal", "method": {"name": "r²SCAN+U (U = 1 eV on V), by the Berry phase along a path from a relaxed non-polar structure, at 0 K", "program": "The DFT code, with our own scripts for that structure, the path, the branch and the barrier", "known_error": "In our tests on 22 ferroelectric phases, the polarisation at 0 K was typically 28% from the one measured at finite temperature and usually too high, by half or more in all five with barriers under 5 meV per atom. At worst it was 6.6 times the measured one in SrBi₂Ta₂O₉ and 3.5 times in Sn₂P₂S₆, or 1.9 and 2.3 times other published values, which we took up only after seeing those misses. No measurement tests the barrier or the field."}, "notes": ["The polarisation by this route is the change from the reference, a non-polar structure halfway to the reversed crystal, on the one branch that the Berry phase follows over 11 points of a path from there to the crystal, which are interpolated and not relaxed. It is the charge that this route carries, and one that moves other atoms, or turns whole molecules, can give another size or the opposite sign.", "The shifts of the crystal's sites run from the reference to the crystal, and are measured from the mean of the O atoms.", "The reference is the top of the path. Another route could be easier.", "The remaining notes are on the crystal's structure and ground state.", "r²SCAN+U can choose the wrong magnetic order, or give one to a crystal that really has none.", "A U can give moments to a compound with one d electron that really has none, as it does the metal SrVO₃, and VO₂, whose ions really pair."], "caution": "Some of these results are doubtful; see the notes after them.", "values": {"spontaneous_polarisation_μC_per_cm2": null, "switching_barrier_upper_bound_meV_per_atom": 169, "polar_well_depth_upper_bound_meV_per_atom": null, "ideal_switching_field_upper_bound_MV_per_cm": null, "polarisation_by_this_route_μC_per_cm2": 9.1, "its_components_along_the_axes_μC_per_cm2": {"c": -9.1}, "quanta_between_branches_μC_per_cm2": {"c": 40.3}, "shifts_along_the_polarisation_Å": {"Zn": 1.19, "V": -0.29, "P": -0.12, "O1": 0.4, "O2": -0.56, "O3": 0.0, "O4": 0.18}, "reference_band_gap_eV": 1.68, "reference_energy_above_the_crystal_meV_per_atom": null, "reference_structure": {"space_group": "I4/mcm", "cell": {"a": 9.162, "c": 7.141}, "sites": [["Zn", "8h", 0.0991, 0.5991, 0], ["V", "4c", 0, 0, 0], ["P", "8h", 0.3058, 0.8058, 0], ["O", "4a", 0, 0, 0.25], ["O", "16k", 0.1359, 0.8227, 0], ["O", "16l", 0.1203, 0.6203, 0.3344]]}}, "structure": {"cell": {"a": 8.912, "c": 9.067}, "sites": [["Zn", "8c", 0.1182, 0.6182, 0], ["V", "4a", 0, 0, 0.1638], ["P", "8c", 0.1937, 0.6937, 0.6446], ["O", "4a", 0, 0, 0.338], ["O", "8c", 0.105, 0.605, 0.5274], ["O", "8c", 0.1493, 0.6493, 0.7969], ["O", "16d", 0.1355, 0.1729, 0.6119]], "relaxed_in": "r²SCAN+U (U = 1 eV on V)", "starting_structure": "a measured one from the Crystallography Open Database"}, "ground_state": {"method": "r²SCAN+U", "program": "dft", "energy_above_hull_meV_per_atom": 5, "magnetic_order": "antiferromagnetic"}, "notes_on_the_results": {"notes": ["The polarisation is given as this route's and not as the crystal's, since the route carries so little charge for its barrier that a field is unlikely to drive it.", "Relaxed with its symmetry held, the reference came out 169 meV per atom above the crystal. It is given with its own axes, origin and order of sites.", "No switching field is given, since that needs a clear barrier, and a polarisation that is sizeable and grows steadily all along the path.", "The path has a gap at every point that was calculated.", "With a U this crystal's electrons have several states, which weren't searched again in the reference. That could therefore lie lower, so its energy, the well's depth and the field aren't given as values."]}, "run_times": {"this_property": ["r²SCAN+U relaxation, 2 runs (28 atoms, spin-polarised): 26 s (32 k-points, 2 steps) and 3.5 min (3×3×3 k-mesh, 12 steps) on 16 vCPUs.", "r²SCAN+U single point (28 atoms, 160 k-points, spin-polarised): 27 s on 16 vCPUs (AMD EPYC).", "r²SCAN+U single point with band energies, 2 runs (28 atoms, 160 k-points, spin-polarised): 27 s (bands at 44 k-points) and 27 s (bands at 14 k-points) on 16 vCPUs (AMD EPYC).", "r²SCAN+U single point with Berry-phase polarisation, 13 runs (28 atoms, 4×4×4 k-mesh, spin-polarised): 51 s to 1.8 min each on 16 vCPUs (AMD EPYC), summing to 19 min.", "Together these used 6.4 vCPU-hours."]}}